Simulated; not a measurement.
{"formula": "NaHoGeO4", "space_group": "Pnma", "property": "surface energy and band edges", "of": {"face": "(1 1 0)", "termination": "2 O, with GeO2 at 0.83 Å beneath it as cut"}, "method": {"name": "r²SCAN on a slab, with HSE06 for the band edges that are marked so", "program": "our DFT code", "known_error": "In our tests on ten faces, ionisation energies were on average 0.4 eV off in HSE06 and 0.8 in r²SCAN, and up to 1.1 and 1.7 too low (MgO), and seven faces' affinities 0.3 and 0.4 eV off on average, and up to 0.9 and 1.2; the surface energy is untested."}, "notes": ["The band edges are the crystal's own, and leave out the face's states in the gap.", "The cut isn't flat, but goes round some atoms.", "The cut breaks 8.8 Ho–O (2.20 to 2.25 Å) and 8.8 Na–O (2.36 to 2.51 Å) bonds per nm², for the two new faces together.", "The band edges leave out the 4f levels of Ho, which may really lie in the gap and set the ionisation energy or the affinity.", "The slab is bare and stoichiometric. A learned potential (PET-OMat) chose its cut and starting positions, from which r²SCAN relaxed it, with its middle held. A reconstruction may have been missed.", "The remaining notes are on the crystal's structure and ground state.", "Ho is calculated as trivalent, with its 4f electrons held in the core, so their moment and levels are left out. Its PAW file is pslibrary's, regenerated with an added f projector that was set by agreement with VASP.", "The gap in r²SCAN is usually too narrow, but the 4f levels that are left out, above all Pr's and Tb's, can really lie inside a wide gap, and make the real one narrower still."], "caution": "Some of these results are doubtful; see the notes after them.", "structure": {"cell": {"a": 11.363, "b": 6.406, "c": 5.252}, "sites": [["Na", "4a", 0, 0, 0], ["Ho", "4c", 0.2229, 0.25, 0.4959], ["Ge", "4c", 0.403, 0.25, 0.0552], ["O", "4c", 0.046, 0.25, 0.3247], ["O", "4c", 0.3897, 0.25, 0.7276], ["O", "8d", 0.1738, 0.5416, 0.7089]], "relaxed_in": "r²SCAN", "starting_structure": "a measured one from the Crystallography Open Database", "slab": {"atoms": 84, "thickness_A": 16.7, "surface_cell": {"a": 5.25, "b": 13.04, "gamma": 90.0}}}, "values": {"surface_energy_J_per_m2": 1.51, "ionisation_energy_eV": 6.87, "electron_affinity_eV": 2.49, "ionisation_energy_hse06_eV": 7.69, "electron_affinity_hse06_eV": 2.18, "gap_at_face_eV": 2.13, "filled_surface_states_above_valence_top_eV": 1.66, "empty_surface_states_below_conduction_bottom_eV": 0.59, "tensile_surface_stress_averaged_over_directions_N_per_m": -0.5, "outer_atoms_move_out_from_slab_middle_A": {"O": {"least": -0.43, "greatest": 0.27}}}, "ground_state": {"method": "r²SCAN", "program": "our DFT code", "energy_above_hull_meV_per_atom": 0, "magnetic_order_without_4f_moments": "none"}, "notes_on_the_results": {"notes": ["Relaxing moves Na atoms by up to 1.7 Å, so the values are of a face that has rearranged, and may no longer end as it was cut."]}, "run_times": {"this_property": ["The learned potential PET-OMat, first guess at the structure, which DFT may not use (28 atoms): 7 s on 4 vCPUs (Intel Xeon).", "The learned potential PET-OMat, screening and relaxations of candidate slabs, 3 runs (at most 128 atoms): from 3.8 min (1 face) to 14 min (14 faces) on 16 vCPUs, summing to 25 min.", "Our DFT code, r²SCAN relaxation in a fixed cell (56 atoms, 8 k-points, cell with vacuum, 5 steps): 5.3 min on 4 vCPUs (AMD EPYC 7R43).", "Our DFT code, r²SCAN relaxation in a fixed cell, 5 runs (cell with vacuum): from 84 s (56 atoms, 8 k-points, 7 steps) to 3.8 min (140 atoms, 6 k-points, 6 steps) on 16 vCPUs (Intel Xeon), summing to 11 min.", "Our DFT code, r²SCAN single point, 5 runs: from 24 s (28 atoms, 32 k-points) to 59 s (56 atoms, 8 k-points, cell with vacuum) on 4 vCPUs (Intel Xeon), summing to 3.2 min.", "Our DFT code, r²SCAN single point, 7 runs (cell with vacuum): from 10 s (56 atoms, 6 k-points) to 2.0 min (140 atoms, 8 k-points) on 16 vCPUs, summing to 5.3 min.", "Our DFT code, r²SCAN single point with band energies, 3 runs (8 k-points, cell with vacuum): from 63 s (84 atoms, bands at 18 k-points) to 4.7 min (140 atoms, bands at 14 k-points) on 16 vCPUs, summing to 8.5 min.", "Our DFT code, r²SCAN single point with band energies, 2 runs (28 atoms, bands at 1 k-point): 19 s (18 k-points) and 20 s (16 k-points) on 4 vCPUs (Intel Xeon).", "Our DFT code, HSE06 single point, 3 runs: from 67 s (28 atoms, 18 k-points) to 25 min (56 atoms, 6 k-points, cell with vacuum) on 16 vCPUs (Intel Xeon), summing to 44 min.", "Our DFT code, HSE06 single point (84 atoms, 2 k-points, cell with vacuum): 23 min on 32 vCPUs (Intel Xeon).", "Together these used 38 vCPU-hours.", "These runs were for 3 cuts of its faces together."]}}